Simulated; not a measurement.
{"formula": "CuInS2", "space_group": "P-4m2", "property": "point defect", "of": {"defect": "interstitial S"}, "method": {"name": "HSE06 supercell at one k-point, with the atoms relaxed from where r²SCAN left them after a search in PBEsol, and corrected for its size, with r²SCAN's changes of energy in a larger supercell of 96 atoms", "program": "VASP 6.6.1, with our DFT code for the band gap and the permittivities, and pydefect 0.10.1 for the correction", "known_error": "This sort of defect wasn't checked systematically, but donors' levels deeper than 0.1 eV were 0.3 eV from measured ones on average, and anion vacancies' 0.5 eV; those tests had no larger supercell and no relaxation in the hybrid."}, "notes": ["Charges from 0 to −2 were calculated, in a supercell of 48 atoms whose images lie 10.4 Å apart. There, at one mean-value k-point, away from Γ, VASP relaxed 18 defect structures with PBEsol, and then, with r²SCAN, the best at each charge that the defect held. A relaxation stops, often at its first step in the second functional, once it is predicted to gain under 4 meV more in the first or 8 meV in the second, and that gain is counted. One that runs out of steps may have up to 50 meV left. The size correction (after Kumagai and Oba) uses a static permittivity of 11.7 to 12.3 by axis. Across a direct gap of only 0.32 eV that permittivity may be too large, and so the correction too small.", "Only its likeliest places were calculated, so a lower one may have been missed. Only the nearest neighbours are listed, so longer bonds may be left out.", "The remaining notes are on the crystal's structure and ground state.", "r²SCAN puts Cu's and Ag's filled d levels too high, so such a compound's gap is typically 0.6 to 1.1 eV too narrow, and can close."], "caution": "Some of these results are doubtful; see the notes after them.", "values": {"host_band_gap_eV": 1.19, "stable_charges": [0], "further_charges_may_be_stable": true, "transition_levels": []}, "structure": {"cell": {"a": 3.932, "c": 5.49}, "sites": [["Cu", "1a", 0, 0, 0], ["In", "1c", 0.5, 0.5, 0.5], ["S", "2g", 0, 0.5, 0.2222]], "relaxed_in": "r²SCAN", "starting_structure": "a calculated one from the Open Quantum Materials Database"}, "ground_state": {"method": "r²SCAN", "program": "our DFT code", "energy_above_hull_meV_per_atom": 0, "magnetic_order": "none"}, "notes_on_the_results": {"notes": ["VASP then relaxed the perfect cell and three of the defect's structures in HSE06, on the same lattice. The perfect cell's atoms moved by up to 0.04 Å, which gained 0.12 eV, and the defect's structures were given the same moves beforehand. The valence-band top is the perfect cell's highest level, moved by r²SCAN's step from its k-point to the true top. The gap of 1.19 eV is HSE06's by our DFT code on r²SCAN's structure, plus the 0.07 eV by which relaxing widened it at the cell's k-point.", "With r²SCAN, VASP also relaxed the states that are stable or nearly so in a larger supercell, of 96 atoms whose images lie 13.5 Å apart, and corrected them likewise. That changed their energies by +0.05 eV at 0. HSE06 wasn't run in that cell, and its energies at those charges are given the same changes.", "The defect is neutral at every Fermi level, with no level found in the gap. No positive state was found to be stable in the gap. No negative state was found to be stable in the gap.", "Counting from the valence-band top, the study from r²SCAN's energies, in HSE06's gap of 1.12 eV on r²SCAN's structure, has no level in the gap.", "At a charge of 0, it has 1 S at 2.18 Å, 1 Cu at 2.24 Å and 2 In at 2.64 Å, and one S atom has moved 1.1 Å away from it.", "The defect's own relaxation in HSE06 gained 0.05 eV at 0, 0.10 eV at −1 and 0.05 eV at −2.", "No run was made at a positive charge, since the search stops where PBEsol shows no level of the defect's own for more holes, so such a state isn't ruled out.", "Another form of this crystal is 1 meV per atom lower, so this one may be unstable to a distortion that this supercell can't hold."]}, "run_times": {"this_property": ["Our DFT code, r²SCAN single point (4 atoms, 96 k-points): 11 s on 4 vCPUs (AMD EPYC 7R43).", "Our DFT code, HSE06 single point with band energies (4 atoms, 245 k-points, bands at 4 k-points): 37 s on 16 vCPUs (AMD EPYC).", "Our DFT code, r²SCAN single point with band energies (4 atoms, 216 k-points, bands at 4 k-points): 7 s on 4 vCPUs (AMD EPYC).", "Our DFT code, r²SCAN DFPT Γ-point phonons, permittivity and Born charges with their ground state (4 atoms, 490 k-points, 5,415-point k-mesh for the density and further k-points of its own for the field's response): 2.0 min on 4 vCPUs (Intel Xeon Platinum 8488C).", "pydefect, finite-size charge corrections, 12 runs: 2 to 3 s each on 4 vCPUs, summing to 29 s.", "Its runs, timed or not, include those on the perfect crystal, and the semilocal search for the defect's structures."]}}